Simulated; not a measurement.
{"step": "PF* → F* + P*", "face": "CoAl(110)", "about": "Part of a network of reactions for the thermal atomic layer deposition of CoAl on itself. The slab was cut from the crystal at rev-vdW-DF2's lattice (a = 2.839 Å), and is 6.2 Å thick, with its lowest 50% of atoms held and Al and Co outermost. It's the face that NiAl and RhAl have lowest in rev-vdW-DF2, and its surface energy is 5% above that of CoAl's own lowest, (210), at the middle of the film's range of chemical potentials. In rev-vdW-DF2's tests of this slab with Cl, CO and an adatom, a finer k-mesh than the energies' moved an energy of adsorption by up to 0.02 eV (0.8%), a wider cell (where the site was the same) by 0.006 eV (0.3%), and more held layers by 0.04 eV (1.9%), where the percentages are of those energies' mean size. The clean slab has no moment in rev-vdW-DF2, but r²SCAN+rVV10 has a magnetic state that is 41 meV an atom lower, which isn't used.", "method": "Plane-wave PAW DFT in our DFT code. rev-vdW-DF2 made the structures and vibrations, from starts that learned potentials proposed, and r²SCAN+rVV10, optB88-vdW and RPBE are single points on those structures. optB88-vdW is close kin to rev-vdW-DF2, so their agreement shows little, and RPBE has no dispersion, so it binds large fragments too weakly. A star marks what is adsorbed. Each fragment is alone in its cell on a clean face, where a film that grows is crowded and rough. Energies are electronic, with no zero-point energy unless they say so. The slab is Al32Co32, with its lowest 32 atoms held, in a cell of 0.91 nm² by 22.5 Å, with a dipole correction. Its k-mesh is 2×2 shifted for structures and 3×3 shifted for energies, which are extrapolated from a Gaussian smearing of 0.2 eV. Each energy had a search for lower electronic states. rev-vdW-DF2's also tested for a magnet, and the other methods have spin only where it found one. Wavenumbers are with the slab held still, so by the reduced mass the stretch of a bond to one of its atoms is too low, by up to about half where that atom is much the lighter. Reactants and products are each at their lowest found, and apart, from runs that aren't among those timed here. Atoms count as bonded within 1.22 times the sum of their covalent radii plus 0.1 Å, and hollows of different stacking aren't told apart.", "search": "The learned potential PET-MAD began 18 scans and 40 guesses with the bonds half made, and refined the lowest, which it also tried at 24 other places. Another learned potential climbed from 32 copies of the lowest tops. DFT tried 1 of the lowest paths, and a lower one may exist. Moves between sites and conformers are taken to be faster than the step. One calculator jumped between all these structures, which is the likely cause of any warning on its trajectory's energy.", "known_errors": ["Against 15 barriers of small molecules on Ru, Rh, Ir and NiAl, derived from measurements (three are those of functionals that match molecular beams, one of them RPBE), the mean absolute error was 0.41 eV (46% of the mean size) in rev-vdW-DF2, 0.50 (55%) in r²SCAN+rVV10, 0.35 (39%) in optB88-vdW and 0.16 (18%) in RPBE. On average rev-vdW-DF2 put the 7 from the gas 0.56 eV (77%) too low, the 5 splittings on the surface 0.29 eV (31%) too low and the 3 recombinations 0.28 eV (22%) too high. In rev-vdW-DF2, 29 differences between them of over 0.2 eV (0.87 on average) were 58% off, and 86% had the right sign. So rev-vdW-DF2 missed our pass mark (0.2 eV and 25%, with differences under 50% off and 85% right in sign). RPBE met it. Trends between faces are barely tested. No measured case had a halogen, a precursor or a large ligand, or was on Mo or a silicide.", "A random 162 steps were searched again on PET-MAD alone, about three times as hard and from another seed. In rev-vdW-DF2 its top was over 0.1 eV lower (about 14% of a typical barrier) in 24, and that much higher in 11. Only 10 of the lower ones were converged saddles that lead to the products, and those were at most 0.5 eV lower.", "As a test of the program alone, VASP made r²SCAN+rVV10 single points on the same structures for 1099 steps of smaller fragments without spin. Its barriers differed from our DFT code's by a mean 0.004 eV (0.6% of their mean size), and by at most 0.03."], "outcome": "The top is a saddle that was converged on DFT's forces, with a negative curvature along its mode. DFT relaxations from its two sides gave the structures before and after it. Those could stop at 0.05 eV/Å, so either may be a shelf and no true minimum. The saddle's mode hardly changes the reacting F–P distance, so it's mainly another motion, such as a turn, a slide or an approach to the slab.", "top_above_the_reactants_eV": {"rev-vdW-DF2": 0.16, "r²SCAN+rVV10": 0.34, "optB88-vdW": 0.12, "RPBE": 0.17, "range": "0.22 eV, 111% of their mean size (0.22 eV without RPBE)"}, "reaction_energy_eV": {"rev-vdW-DF2": -0.44, "r²SCAN+rVV10": -0.43, "optB88-vdW": -0.54, "RPBE": -0.32, "range": "0.22 eV, 51% of their mean size (0.11 eV without RPBE)", "signs": "agree"}, "rates": {"about": "By transition-state theory, at kT/h over the highest in free energy of the top and the two sides, with no tunnelling, diffusion or count of equivalent paths. Where two fragments meet, a constant is per site, and is to be multiplied by both coverages. The adsorbate's atoms vibrate harmonically on a rigid slab, with imaginary modes and those under 50 cm⁻¹ raised to that, which understates the entropy of what is loosely bound.", "°C": [200, 300, 400], "forward": {"rev-vdW-DF2_zero_point_change_to_the_top_eV": -0.02, "rev-vdW-DF2_prefactor_over_the_top_at_300_°C_per_s": "2.0e+12", "log10_rate_constant_per_s": {"rev-vdW-DF2": [10.8, 11.1, 11.3], "r²SCAN+rVV10": [8.9, 9.5, 9.9], "optB88-vdW": [11.2, 11.4, 11.6], "RPBE": [10.7, 11.0, 11.2], "range": [2.3, 1.9, 1.7], "range_without_RPBE": [2.3, 1.9, 1.7]}}, "backward": {"rev-vdW-DF2_zero_point_change_to_the_top_eV": 0.0, "rev-vdW-DF2_prefactor_over_the_top_at_300_°C_per_s": "2.6e+12", "log10_rate_constant_per_s": {"rev-vdW-DF2": [6.0, 7.2, 7.9], "r²SCAN+rVV10": [4.2, 5.6, 6.6], "optB88-vdW": [5.4, 6.6, 7.5], "RPBE": [7.3, 8.2, 8.8], "range": [3.1, 2.6, 2.2], "range_without_RPBE": [1.8, 1.6, 1.3]}}}, "in_rev-vdW-DF2": {"apart": {"PF*": "P to 2 Al and 2 Co", "F*": "F to 1 Al and 1 Co", "P*": "P to 2 Al and 2 Co"}, "along_the_path": {"before": {"eV_against_the_top_on_the_structures_mesh": -0.15, "parting_F1–P2_Å": 1.61, "bonded": "P to 2 Al and 2 Co"}, "top": {"eV_against_the_top_on_the_structures_mesh": 0.0, "parting_F1–P2_Å": 1.7, "bonded": "P to 2 Al and 2 Co"}, "after": {"eV_against_the_top_on_the_structures_mesh": -0.55, "parting_F1–P2_Å": 3.14, "bonded": "F to 1 Al and 1 Co; P to 2 Al and 2 Co"}}, "at_the_top": {"bonds_to_the_slab_Å": {"P2–Co(s)": [2.15, 2.15], "P2–Al(s)": [2.61, 2.73]}, "own_bonds_Å": {"F1–P2": 1.7}, "bader_charge_e": -0.58, "bader_charges_e": {"F1": -0.8, "P2": 0.22}, "work_function_eV": {"clean": 5.0, "with_it": 5.24}, "d_band_centre_of_the_bonded_atoms_when_clean_eV": -0.72, "largest_move_of_a_slab_atom_Å": 0.14, "wavenumbers_cm-1": "79i 120 174 256 282 582", "structure_Å": "F1 0.00 0.00 2.41; P2 -1.21 0.85 1.56; Al(s) -2.98 2.11 -0.08; Al(s) 0.48 -0.34 -0.03; Co(s) -2.05 -0.23 -0.09; Co(s) -0.47 2.00 -0.09"}}, "run_times": ["a search for a fragment's poses with the learned potential PET-MAD (66 atoms): 99 s on 16 vCPUs (AMD EPYC).", "a search for a step's saddles with the learned potential PET-MAD (66 atoms): 797 s on 16 vCPUs (Intel Xeon).", "rev-vdW-DF2 search for a saddle and its ends in our DFT code, with the learned potential PET-MAD choosing the steps (66 atoms): 292 s on 16 vCPUs (AMD EPYC).", "rev-vdW-DF2 relaxation of a slab in our DFT code (64 atoms): 17 s on 16 vCPUs (AMD EPYC).", "rev-vdW-DF2 single point on a slab in our DFT code, with a search for lower electronic states, 3 runs (64 to 66 atoms): 11 to 225 s each on 16 vCPUs (AMD EPYC).", "r²SCAN+rVV10 single point on a slab in our DFT code, with a search for lower electronic states, 2 runs (64 to 66 atoms): 62 to 90 s each on 16 vCPUs (AMD EPYC).", "optB88-vdW single point on a slab in our DFT code, with a search for lower electronic states, 2 runs (64 to 66 atoms): 23 to 48 s each on 16 vCPUs (AMD EPYC, Intel Xeon).", "RPBE single point on a slab in our DFT code, with a search for lower electronic states, 2 runs (64 to 66 atoms): 15 to 19 s each on 16 vCPUs (AMD EPYC).", "searches for saddles and their ends with a learned potential, and not DFT (66 atoms): 6 s on one shared H100.", "rev-vdW-DF2 force constants of an adsorbate by finite differences in our DFT code (66 atoms): 104 s on 16 vCPUs (AMD EPYC)."]}